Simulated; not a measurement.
{"formula": "Co2Al5", "space_group": "P6_3/mmc", "property": "dilute substitutional solute", "of": {"solute": "Si"}, "method": {"name": "r²SCAN supercell, relaxed in a fixed cell and corrected for its strain", "program": "dft", "known_error": "In pure non-magnetic metals, plain r²SCAN missed 22 measured heats of solution by 0.13 eV on average and up to 0.5, 32 changes of volume by 0.6 Å³ and up to 3.8, with transition metals' the worst, and 18 bindings with a vacancy by 0.07 eV and up to 0.2, and all three heats at saturation were 0.3 to 0.7 eV too high; no compound was checked."}, "notes": ["One atom of Si took the place of one of Al or Co in a supercell of 84 atoms that repeats every 10.7 Å, and the atoms were relaxed in the fixed cell. Each of five unlike sites was calculated.", "An element's sites are numbered in the order in which the structure lists them."], "structure": {"cell": {"a": 7.613, "c": 7.52}, "sites": [["Co", "2c", "1/3", "2/3", 0.25], ["Co", "6h", 0.8731, 0.7462, 0.25], ["Al", "2a", 0, 0, 0], ["Al", "6h", 0.5318, 0.0636, 0.25], ["Al", "12k", 0.1938, 0.3876, 0.061]], "relaxed_in": "r²SCAN", "starting_structure": "a measured one from the Crystallography Open Database"}, "values": {"replaces": "Al", "site": ["Al", "2a", 0, 0, 0], "heat_of_solution_from_its_element_eV": -0.14, "chemical_potential_of_the_replaced_atom_for_that_heat_from_its_element_eV": -0.24, "heat_of_solution_at_saturation_eV": 0.03, "change_of_volume_Å3_per_solute_atom": -4.1}, "ground_state": {"method": "r²SCAN", "program": "dft", "energy_above_hull_meV_per_atom": 0, "magnetic_order": "none"}, "notes_on_the_results": {"notes": ["Its heat of solution on Al1 is −0.14 eV, counted from Si (space group Fd-3m), so dissolving it gives off heat. That is for the growth of the host that favours the solute most, with a chemical potential, counted from the element at 0 K, of −0.24 eV for Al, in equilibrium with solid CoAl from the Materials Project. The heat would be 0.02 eV on Al3, 0.11 eV on Al2, 1.46 eV on Co2 and 1.78 eV on Co1, in the growth that favours each. So those differences needn't be site preferences. The Si prefers the site of Al1 to that of Co2 by 2.00 eV where the host is grown poorest in Al, and the site of Al1 to that of Co2 by 1.44 eV where it is poorest in Co. At saturation the heat on Al1 is 0.03 eV, with chemical potentials, counted from the elements at 0 K, of −0.05 eV for Si and −0.11 eV for Al, in equilibrium with solid Co₆Al₁₁Si₆ and solid Co₂Al₃Si (structure by analogy). That heat depends on how stable solid Co₂Al₃Si really is, for which only a predicted structure was used. The higher the heat at saturation, the less dissolves.", "With the Si on Al1, relaxing moves the nearest atoms: 6 Co by 0.06 Å inwards; 6 Al by 0.01 Å inwards. The Si stays on the site, and as nearest neighbours has 6 Co at 2.46 Å and 6 Al at 2.59 Å. By the cell's stress and the host's bulk modulus, each atom of Si would shrink the crystal by 4.1 Å³, or 30% of a mean atom's volume. This state has no moments, and no run started with one on the solute.", "On Al3 the Si would change the volume by −2.4 Å³, and has 4 Co at 2.26 to 2.50 Å and 5 Al at 2.52 to 2.71 Å. On Al2 it would change the volume by −1.7 Å³, and has 3 Co at 2.30 to 2.41 Å and 4 Al at 2.65 Å. On Co2 it would change the volume by +6.7 Å³, and has 2 Co at 2.45 Å and 10 Al at 2.45 to 2.77 Å. On Co1 it would change the volume by +9.0 Å³, and has 9 Al at 2.43 to 2.73 Å.", "No site between the atoms was calculated. Each cell was relaxed again after the Si had been pushed 0.3 Å off its place, so that no symmetry could hold it. That gained no more than 0.02 eV. A lower form may still have been missed. Zero-point motion and the entropy of vibrations are left out."]}, "run_times": {"this_property": ["Choice of a supercell: 1 s on 16 vCPUs (AMD EPYC).", "r²SCAN single point, 13 runs: from 38 s (84 atoms, 3×3×3 k-mesh, spin-polarised) to 4.9 min (84 atoms, 175 k-points) on 16 vCPUs (AMD EPYC), summing to 27 min.", "r²SCAN relaxation in a fixed cell, 15 runs (84 atoms, 3×3×3 k-mesh): from 23 s (4 steps) to 1.8 min (5 steps) on 16 vCPUs (AMD EPYC), summing to 18 min.", "Together these used 12 vCPU-hours.", "Its runs, timed or not, include those on the perfect crystal, but not any shared ones behind its elements' energies and its competing phases."]}}